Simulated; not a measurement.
{"formula": "Ta5Ge3", "space_group": "I4/mcm", "property": "shifts of the vibrations at Γ with pressure", "method": {"name": "harmonic modes at Γ, from force constants by perturbation theory in r²SCAN, in cells with 2% less and more volume, with the shape and atoms relaxed", "program": "The DFT code, with our own scripts for the modes and their slopes", "known_error": "In our only test on a metal, Sb, the slope was nearly twice the measured one, while in 14 insulators without moments, half of 62 measured slopes, all under 10 cm⁻¹ per GPa, were met within 0.4."}, "notes": ["A Grüneisen parameter is −d ln ν/d ln V, and a slope is that times the frequency over the bulk modulus, both at zero pressure and 0 K.", "In our tests, two codes' Grüneisen parameters differed by up to 0.15 for lines above 170 cm⁻¹, and mostly by up to 0.4 for those from 90 to 150, and none under 90 was compared. For a line near 90 cm⁻¹ that pressure softens fast, they were −5.9 and −4.4.", "In our tests on 20 non-magnetic metals in r²SCAN, 1.5 times the k-points along each axis changed the highest line's Grüneisen parameter by 3% or less in 18, and by 10 and 14% in the other two.", "The k-points can move a metal's low modes far: in our tests a denser mesh raised one by half in one metal, and made a large imaginary one real in another.", "The values leave out spin–orbit coupling."], "caution": "Some of these results are doubtful; see the notes after them.", "structure": {"cell": {"a": 6.627, "c": 12.023}, "sites": [["Ta", "4c", 0, 0, 0], ["Ta", "16l", 0.1608, 0.6608, 0.1539], ["Ge", "4a", 0, 0, 0.25], ["Ge", "8h", 0.364, 0.864, 0]], "relaxed_in": "r²SCAN", "starting_structure": "a calculated one from the Materials Project"}, "values": {"highest_mode_slope_cm-1_per_GPa": 2.2, "highest_mode_gruneisen_parameter": 1.55, "least_gruneisen_parameter_of_modes_from_50_cm-1": 1.4, "modes": [{"frequency_cm-1": 91, "symmetry": "Eg", "allowed_in": "Raman", "gruneisen_parameter": 1.8, "slope_cm-1_per_GPa": 0.8, "kinetic_energy_and_motion": "Ta 88%"}, {"frequency_cm-1": 95, "symmetry": "Eu", "allowed_in": "infrared", "gruneisen_parameter": 2.2, "slope_cm-1_per_GPa": 1.0, "kinetic_energy_and_motion": "Ta 83%, Ge 17%"}, {"frequency_cm-1": 99, "symmetry": "B1u", "allowed_in": "neither Raman nor infrared", "gruneisen_parameter": 2.7, "slope_cm-1_per_GPa": 1.3, "kinetic_energy_and_motion": "Ta 83%, Ge 17%"}, {"frequency_cm-1": 104, "symmetry": "Eu", "allowed_in": "infrared", "gruneisen_parameter": 2.1, "slope_cm-1_per_GPa": 1.0, "kinetic_energy_and_motion": "Ta 85%"}, {"frequency_cm-1": 105, "symmetry": "A1u", "allowed_in": "neither Raman nor infrared", "gruneisen_parameter": 1.8, "slope_cm-1_per_GPa": 0.9, "kinetic_energy_and_motion": "Ta 100%"}, {"frequency_cm-1": 105, "symmetry": "A2g", "allowed_in": "neither Raman nor infrared", "gruneisen_parameter": 1.4, "slope_cm-1_per_GPa": 0.7, "kinetic_energy_and_motion": "Ta 65%, Ge 35%"}, {"frequency_cm-1": 107, "symmetry": "A2u", "allowed_in": "infrared", "gruneisen_parameter": 2.5, "slope_cm-1_per_GPa": 1.2, "kinetic_energy_and_motion": "Ta 94%"}, {"frequency_cm-1": 112, "symmetry": "Eg", "allowed_in": "Raman", "gruneisen_parameter": 2.4, "slope_cm-1_per_GPa": 1.3, "kinetic_energy_and_motion": "Ta 94%"}, {"frequency_cm-1": 122, "symmetry": "B2u", "allowed_in": "neither Raman nor infrared", "gruneisen_parameter": 2.2, "slope_cm-1_per_GPa": 1.3, "kinetic_energy_and_motion": "Ta 100%"}, {"frequency_cm-1": 122, "symmetry": "A1g", "allowed_in": "Raman", "gruneisen_parameter": 2.3, "slope_cm-1_per_GPa": 1.3, "kinetic_energy_and_motion": "Ta 94%"}, {"frequency_cm-1": 125, "symmetry": "B2g", "allowed_in": "Raman", "gruneisen_parameter": 1.7, "slope_cm-1_per_GPa": 1.0, "kinetic_energy_and_motion": "Ta 95%"}, {"frequency_cm-1": 127, "symmetry": "B1u", "allowed_in": "neither Raman nor infrared", "gruneisen_parameter": 2.1, "slope_cm-1_per_GPa": 1.2, "kinetic_energy_and_motion": "Ta 93%"}, {"frequency_cm-1": 132, "symmetry": "A2u", "allowed_in": "infrared", "gruneisen_parameter": 1.9, "slope_cm-1_per_GPa": 1.2, "kinetic_energy_and_motion": "Ta 90%"}, {"frequency_cm-1": 134, "symmetry": "A1u", "allowed_in": "neither Raman nor infrared", "gruneisen_parameter": 2.4, "slope_cm-1_per_GPa": 1.5, "kinetic_energy_and_motion": "Ta 100%"}, {"frequency_cm-1": 139, "symmetry": "B1g", "allowed_in": "Raman", "gruneisen_parameter": 1.8, "slope_cm-1_per_GPa": 1.2, "kinetic_energy_and_motion": "Ta 97%"}, {"frequency_cm-1": 154, "symmetry": "B2g", "allowed_in": "Raman", "gruneisen_parameter": 2.4, "slope_cm-1_per_GPa": 1.7, "kinetic_energy_and_motion": "Ta 97%"}, {"frequency_cm-1": 156, "symmetry": "A1g", "allowed_in": "Raman", "gruneisen_parameter": 2.5, "slope_cm-1_per_GPa": 1.8, "kinetic_energy_and_motion": "Ta 98%"}, {"frequency_cm-1": 158, "symmetry": "Eg", "allowed_in": "Raman", "gruneisen_parameter": 2.0, "slope_cm-1_per_GPa": 1.5, "kinetic_energy_and_motion": "Ta 87%"}, {"frequency_cm-1": 159, "symmetry": "Eu", "allowed_in": "infrared", "gruneisen_parameter": 1.7, "slope_cm-1_per_GPa": 1.2, "kinetic_energy_and_motion": "Ta 93%"}, {"frequency_cm-1": 170, "symmetry": "Eu", "allowed_in": "infrared", "gruneisen_parameter": 1.49, "slope_cm-1_per_GPa": 1.2, "kinetic_energy_and_motion": "Ta 82%, Ge 18%"}, {"frequency_cm-1": 180, "symmetry": "A2u", "allowed_in": "infrared", "gruneisen_parameter": 1.88, "slope_cm-1_per_GPa": 1.6, "kinetic_energy_and_motion": "Ge 86%; stretches Ta–Ge"}, {"frequency_cm-1": 197, "symmetry": "A2g", "allowed_in": "neither Raman nor infrared", "gruneisen_parameter": 1.82, "slope_cm-1_per_GPa": 1.7, "kinetic_energy_and_motion": "Ge 71%, Ta 29%; stretches Ta–Ge"}, {"frequency_cm-1": 225, "symmetry": "Eg", "allowed_in": "Raman", "gruneisen_parameter": 1.73, "slope_cm-1_per_GPa": 1.8, "kinetic_energy_and_motion": "Ge 88%; stretches Ta–Ge"}, {"frequency_cm-1": 238, "symmetry": "Eu", "allowed_in": "infrared", "gruneisen_parameter": 1.73, "slope_cm-1_per_GPa": 1.9, "kinetic_energy_and_motion": "Ge 75%, Ta 25%; stretches Ta–Ge"}, {"frequency_cm-1": 238, "symmetry": "Eg", "allowed_in": "Raman", "gruneisen_parameter": 1.77, "slope_cm-1_per_GPa": 2.0, "kinetic_energy_and_motion": "Ge 82%, Ta 18%; stretches Ta–Ge"}, {"frequency_cm-1": 239, "symmetry": "Eu", "allowed_in": "infrared", "gruneisen_parameter": 1.7, "slope_cm-1_per_GPa": 1.9, "kinetic_energy_and_motion": "Ge 75%, Ta 25%; stretches Ta–Ge"}, {"frequency_cm-1": 250, "symmetry": "B1u", "allowed_in": "neither Raman nor infrared", "gruneisen_parameter": 1.72, "slope_cm-1_per_GPa": 2.0, "kinetic_energy_and_motion": "Ge 77%, Ta 23%; stretches Ta–Ge"}, {"frequency_cm-1": 252, "symmetry": "B1g", "allowed_in": "Raman", "gruneisen_parameter": 1.54, "slope_cm-1_per_GPa": 1.8, "kinetic_energy_and_motion": "Ge 97%; stretches Ta–Ge"}, {"frequency_cm-1": 254, "symmetry": "A2u", "allowed_in": "infrared", "gruneisen_parameter": 1.61, "slope_cm-1_per_GPa": 1.9, "kinetic_energy_and_motion": "Ge 80%, Ta 20%; stretches Ta–Ge"}, {"frequency_cm-1": 268, "symmetry": "A2g", "allowed_in": "neither Raman nor infrared", "gruneisen_parameter": 1.41, "slope_cm-1_per_GPa": 1.8, "kinetic_energy_and_motion": "Ge 95%; stretches Ta–Ge"}, {"frequency_cm-1": 280, "symmetry": "A1g", "allowed_in": "Raman", "gruneisen_parameter": 1.76, "slope_cm-1_per_GPa": 2.3, "kinetic_energy_and_motion": "Ge 92%; stretches Ta–Ge"}, {"frequency_cm-1": 290, "symmetry": "B2g", "allowed_in": "Raman", "gruneisen_parameter": 1.7, "slope_cm-1_per_GPa": 2.3, "kinetic_energy_and_motion": "Ge 92%; stretches Ta–Ge"}, {"frequency_cm-1": 301, "symmetry": "Eu", "allowed_in": "infrared", "gruneisen_parameter": 1.55, "slope_cm-1_per_GPa": 2.2, "kinetic_energy_and_motion": "Ge 74%, Ta 26%; stretches Ta–Ge"}], "bulk_modulus_GPa": 214, "percent_change_of_axes_for_1_percent_of_volume": {"a": 0.32, "c": 0.36}}, "ground_state": {"method": "r²SCAN", "program": "dft", "energy_above_hull_meV_per_atom": 0, "magnetic_order": "none"}, "notes_on_the_results": {"notes": ["If it's really a metal, free electrons largely hide the infrared lines.", "A separate calculation of its harmonic spectrum, by frozen waves, found no imaginary mode at its own wavevectors."]}, "run_times": {"this_property": ["r²SCAN relaxation in a fixed cell (16 atoms, 392 k-points, 4 steps): 37 s on 4 vCPUs (AMD EPYC 9R45).", "r²SCAN relaxation in a fixed cell, 2 runs (16 atoms, 392 k-points): 13 s (3 steps) and 24 s (4 steps) on 16 vCPUs (AMD EPYC).", "r²SCAN relaxation in a fixed cell, 2 runs (16 atoms, 392 k-points, 2 steps): 14 to 18 s each on 16 vCPUs (AMD EPYC).", "r²SCAN DFPT Γ-point phonons with their ground state, 3 runs (16 atoms, 392 k-points): 27 to 32 min each on 16 vCPUs (AMD EPYC), summing to 87 min.", "Together these used 24 vCPU-hours."]}}